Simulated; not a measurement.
{"formula": "K2Ca2Ge2O7", "space_group": "P-31m", "property": "relaxed structure and formation energy", "method": {"name": "r²SCAN", "program": "dft", "known_error": "On oxides and halides in our tests, it missed measured formation enthalpies by 0.07 eV per atom and volumes by 1% on average. Its competing phases and elements may have used any of our builds. Put on one zero, their energies agreed within 0.13 meV per atom in nine of ten, but about one magnetic run in fifty ended in another state."}, "notes": ["A learned potential took the relaxation's first steps, and DFT finished it. No distortion of lower symmetry was looked for, except any that an order of spins or orbitals brings, so the crystal may be unstable against one.", "The hull is built from a list of measured and predicted phases of these elements, in the same method. Most of those were relaxed by a learned potential and then loosely by DFT, which in a few left the potential's cell as it was.", "A label such as O1 counts that element's sites, in the structure's order.", "The formation energy is relative to bcc K, fcc Ca, diamond Ge and O₂ molecules.", "Our list of phases has no other structure of this formula, so none was compared.", "The gap in r²SCAN is typically 20 to 30% too narrow, by our tests."], "structure": {"cell": {"a": 5.544, "c": 7.075}, "sites": [["K", "2c", "1/3", "2/3", 0], ["Ca", "2d", "1/3", "2/3", 0.5], ["Ge", "2e", 0, 0, 0.2528], ["O", "1a", 0, 0, 0], ["O", "6k", 0.308, 0, 0.3084]], "relaxed_in": "r²SCAN", "before_relaxation": {"source": "a calculated one, made by putting other elements into a structure from the Materials Project or the Crystallography Open Database and relaxing it with the learned potential PET-OMat", "space_group": "P-31m", "cell": {"a": 5.621, "c": 7.14}, "sites": [["K", "2c", "1/3", "2/3", 0], ["Ca", "2d", "1/3", "2/3", 0.5], ["Ge", "2e", 0, 0, 0.254], ["O", "1a", 0, 0, 0], ["O", "6k", 0.3082, 0, 0.309]]}}, "values": {"formation_energy_eV_per_atom": -2.399, "energy_above_hull_meV_per_atom": 2, "cohesive_energy_eV_per_atom": 4.98, "band_gap_eV": 4.55, "gap_is_direct": false, "least_direct_gap_eV": 4.64, "density_g_per_cm3": 3.66, "volume_Å3_per_atom": 14.49, "magnetic_order": "none", "dimensions_of_bonding": 3, "is_polar": false, "nearest_neighbours_Å": {"Ge–O": 1.75, "Ca–O": 2.35, "K–O": 2.91}, "neighbours": {"K": "9 O (6 at 2.91 and 3 at 3.20 Å) and 3 K at 3.20 Å", "Ca": "6 O at 2.35 Å [CaO₆ octahedron, angles 86 to 94°]", "Ge": "4 O (3 at 1.75 and 1 at 1.79 Å) [GeO₄ tetrahedron, angles 103 to 115°]", "O1": "2 Ge at 1.79 Å (180° apart) and 6 K at 3.20 Å", "O2": "1 Ge at 1.75 Å, 2 Ca at 2.35 Å and 2 K at 2.91 Å"}, "shortest_distances_of_other_pairs_Å": {"Ca–Ca": 3.2, "Ge–Ge": 3.5, "K–Ca": 3.54, "Ca–Ge": 3.65, "K–Ge": 3.67}, "lowest_mixture_of_other_formulas": [{"formula": "Ca2GeO4", "space_group": "Pnma", "share_of_atoms": 0.538, "formation_energy_eV_per_atom": -2.803, "structure_is_from": "the Materials Project"}, {"formula": "K2GeO3", "space_group": "Cmce", "share_of_atoms": 0.462, "formation_energy_eV_per_atom": -1.932, "structure_is_by_analogy": true}], "energy_above_that_mixture_meV_per_atom": 2}, "notes_on_the_results": {"notes": ["Through its 6 O, Ca shares edges with 3 Ca, and corners with 6 Ge. Through its 4 O, Ge shares corners with 6 Ca and 1 Ge (Ge–O–Ge 180°). That count leaves out K.", "No moments survive from a start with parallel spins.", "The band gap is indirect, from L to Γ. The least direct gap lies at Γ."]}, "run_times": {"relaxation_and_ground_state": ["The learned potential PET-MAD, first guess at the structure, which DFT may not use (13 atoms): 11 s on 4 vCPUs (Intel Xeon).", "r²SCAN single point, 2 runs (13 atoms): 7 s (4×4×4 k-mesh, spin-polarised) and 8 s (294 k-points) on 4 vCPUs.", "r²SCAN relaxation (13 atoms, 4×4×4 k-mesh, 6 steps): 12 s on 4 vCPUs (Intel Xeon 6975P-C).", "r²SCAN single point with band energies, 2 runs (13 atoms, 4×4×4 k-mesh): 15 s (bands at 55 k-points) and 18 s (bands at 29 k-points) on 4 vCPUs (Intel Xeon).", "Together these used 4.7 vCPU-minutes."]}}